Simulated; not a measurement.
{"formula": "FeCoGa", "space_group": "I4mm", "property": "surface energy and work function", "of": {"face": "(0 0 1)", "terminations": ["half a plane of Ga, with Fe at 1.56 Å beneath it as cut", "half a plane of Ga, with Co at 1.48 Å beneath it as cut"]}, "method": {"name": "r²SCAN on a slab", "program": "dft", "known_error": "In our r²SCAN tests on four faces of Fe and Ni, work functions were 0.25 to 1.0 eV too low, and Fe's mean surface energy matched measurement; other magnets' are untested."}, "notes": ["The slab was started in the crystal's magnetic order, and no other was tried at the face.", "The surface stress is rough: in our test on one face of a metal, it went from 0.8 to 1.9 N/m with the mesh and the thickness.", "The moments are sizes, for each element's outermost atoms, however deep those lie. Each is within a sphere whose radius is about 0.4 of its atom's shortest bond, so a change in that bond at the face changes the value by that alone.", "The cut leaves half of one plane on each side, and a face that ends in a whole plane can have very different values.", "The cut breaks 29.8 Co–Ga (2.53 to 2.86 Å), 29.8 Fe–Ga (2.58 to 2.78 Å) and 11.9 Ga–Ga (2.90 Å) bonds per nm², for the two new faces together.", "The slab's two sides differ, so its energy and stress are their means, and any pair of numbers is in the order of the terminations.", "The slab is bare and stoichiometric. A learned potential (PET-OMat) chose its cut and starting positions, from which r²SCAN relaxed it, with its middle held. A reconstruction may have been missed, and no other thickness was tried.", "The remaining notes are on the crystal's structure and ground state.", "r²SCAN puts the magnetic metals Cr, Fe and Co too low in energy beside many of their compounds, so one that has been made can seem unstable, most of all where that element is among its competing phases.", "r²SCAN can give a metal moments that are too large, or that the real one lacks, and can choose the wrong order."], "values": {"mean_surface_energy_J_per_m2": 1.82, "work_function_eV": [4.41, 4.53], "mean_tensile_surface_stress_averaged_over_directions_N_per_m": 1.9, "outer_atoms_move_out_from_slab_middle_A": [{"Ga": -0.15}, {"Ga": -0.12}], "moment_within_spheres_of_topmost_atoms_μB": [{"Fe": 3.03, "Co": 1.62}, {"Fe": 2.73, "Co": 1.91}], "their_moment_within_spheres_in_the_crystal_μB": [{"Fe": 2.84, "Co": 1.71}, {"Fe": 2.84, "Co": 1.71}]}, "structure": {"cell": {"a": 2.898, "c": 8.673}, "sites": [["Fe", "2a", 0, 0, 0], ["Co", "2a", 0, 0, 0.3504], ["Ga", "2a", 0, 0, 0.6798]], "relaxed_in": "r²SCAN", "starting_structure": "a calculated one from the Alexandria database", "slab": {"atoms": 24, "thickness_A": 17.3, "surface_cell": {"a": 2.9, "b": 5.8, "gamma": 90.0}}}, "ground_state": {"method": "r²SCAN", "program": "dft", "energy_above_hull_meV_per_atom": 93, "magnetic_order": "antiferromagnetic"}, "notes_on_the_results": {"notes": ["Another cut of this face gives 1.8 J/m², as the mean of its two sides."]}, "run_times": {"this_property": ["The learned potential PET-OMat, first guess at the structure, which DFT may not use (6 atoms): 9 s on 4 vCPUs (AMD EPYC).", "The learned potential PET-OMat, screening and relaxations of candidate slabs, 3 runs (at most 96 atoms): from 21 s (1 face) to 1.9 min (12 faces) on 16 vCPUs (AMD EPYC), summing to 2.9 min.", "r²SCAN relaxation in a fixed cell, 4 runs (spin-polarised, cell with vacuum): from 22 s (12 atoms, 169 k-points, 4 steps) to 80 s (24 atoms, 91 k-points, 5 steps) on 16 vCPUs, summing to 3.4 min.", "r²SCAN single point, 8 runs (spin-polarised): from 10 s (6 atoms, 2,888 k-points) to 3.1 min (24 atoms, 190 k-points, cell with vacuum) on 16 vCPUs, summing to 9.0 min.", "Together these used 4.1 vCPU-hours.", "These runs were for 4 cuts of its faces together."]}}